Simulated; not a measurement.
{"series": "Loss of H from MHBr3 as a radical, in the gas", "what_changes": "the central atom, M", "about": "These values are gathered from the members' own records, and the series may have further members that aren't given here. A pair of members is compared in the methods that have both. The methods disagree on it if two put it in opposite orders, each by more than any stated margin, and it's otherwise too close to tell if one is within that margin. Signs are counted likewise. A percentage is null where the mean size is within the margin. Agreement between methods doesn't show that they're right.", "quantities": [{"quantity": "the reaction's enthalpy at 298 K, in kJ/mol", "methods_and_checks": ["Single points, in Gaussian bases, on PBE0-D3(BJ) structures, with shared vibrational and spin–orbit terms. CCSD(T) is in a triple-zeta basis, with MP2's correction to quadruple zeta. A member may never have been made. The check that follows covers only the members that are marked as within it. On 36 measured main-group bond enthalpies (nearly all to H, halogens or alkyls, and none of them to Ga or In), ωB97M-V is off by a mean of 10 kJ/mol (3.1%), and passes the marks that were set beforehand."], "members": [{"member": "CHBr3", "note": "It's within the check.", "ωB97M-V": 393.1, "PBE0-D3(BJ)": 373.1, "r²SCAN-D4": 367.4, "ωB97M(2)": 393.4, "CCSD(T)": 393.0}, {"member": "SiHBr3", "note": "It's within the check.", "ωB97M-V": 371.3, "PBE0-D3(BJ)": 347.8, "r²SCAN-D4": 347.3, "ωB97M(2)": 372.3, "CCSD(T)": 372.8}, {"member": "GeHBr3", "note": "It's within the check.", "ωB97M-V": 310.8, "PBE0-D3(BJ)": 297.6, "r²SCAN-D4": 296.2, "ωB97M(2)": 319.3, "CCSD(T)": 322.5}, {"member": "SnHBr3", "note": "It's within the check.", "ωB97M-V": 280.8, "PBE0-D3(BJ)": 264.9, "r²SCAN-D4": 263.4, "ωB97M(2)": 285.0, "CCSD(T)": 284.9}], "agreement": {"margin": 4.0, "all methods": {"on_each_member's_sign": {"agree": 4, "disagree": 0}, "on_each_pair's_order": {"agree": 6, "disagree": 0}}, "PBE0-D3(BJ) against ωB97M-V": {"on_each_member's_sign": {"agree": 4, "disagree": 0}, "on_each_pair's_order": {"agree": 6, "disagree": 0}, "mean_difference": -18.2, "mean_absolute_difference_as_percent_of_the_mean_size": 5.4, "mean_absolute_difference_in_changes_between_members_as_percent_of_their_mean_size": 8.8}, "r²SCAN-D4 against ωB97M-V": {"on_each_member's_sign": {"agree": 4, "disagree": 0}, "on_each_pair's_order": {"agree": 6, "disagree": 0}, "mean_difference": -20.4, "mean_absolute_difference_as_percent_of_the_mean_size": 6.0, "mean_absolute_difference_in_changes_between_members_as_percent_of_their_mean_size": 10.0}, "ωB97M(2) against ωB97M-V": {"on_each_member's_sign": {"agree": 4, "disagree": 0}, "on_each_pair's_order": {"agree": 6, "disagree": 0}, "mean_difference": 3.5, "mean_absolute_difference_as_percent_of_the_mean_size": 1.0, "mean_absolute_difference_in_changes_between_members_as_percent_of_their_mean_size": 7.0}, "CCSD(T) against ωB97M-V": {"on_each_member's_sign": {"agree": 4, "disagree": 0}, "on_each_pair's_order": {"agree": 6, "disagree": 0}, "mean_difference": 4.3, "mean_absolute_difference_as_percent_of_the_mean_size": 1.3, "mean_absolute_difference_in_changes_between_members_as_percent_of_their_mean_size": 9.6}}}, {"quantity": "the length of the bond that breaks, in Å", "methods_and_checks": ["Relaxed in PBE0-D3(BJ), in the DFT code. On 33 measured gas-phase bond lengths, PBE0-D3(BJ) is off by a mean of 0.009 Å (0.5%), and passes the marks that were set beforehand."], "members": [{"member": "CHBr3", "PBE0-D3(BJ)": 1.082}, {"member": "SiHBr3", "PBE0-D3(BJ)": 1.471}, {"member": "GeHBr3", "PBE0-D3(BJ)": 1.52}, {"member": "SnHBr3", "PBE0-D3(BJ)": 1.698}]}]}